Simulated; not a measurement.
{"material": "amorphous Sc₀.₇La₀.₃O₁.₅ on GaN", "family": "amorphous insulators on GaN and silicon carbide", "design": {"channel": "GaN", "host": "Sc", "guest": "La", "share": 0.3, "nitrogen": 0}, "what": "one cell of amorphous Sc₀.₇La₀.₃O₁.₅", "formula": "La12Sc28O60", "method": "Quenched from the melt with the learned potential PET-MAD, which also gave the vibrations, and relaxed with its cell in r²SCAN (our DFT code). The gap with vibrations is from one snapshot, so its difference from the gap at rest is noisy. A gap is at Γ. It passes over one filled level for every 20 anions, and up to as many empty ones that are spread over fewer than ten atoms. Our DFT code is version 0.2.0, and VASP is version 6.6.1, in our patched build r10. PET-MAD gives forces in two ways, as the gradient of its energy and by a quicker direct prediction, which needn't agree with it. This cell was quenched with the gradient, and the glasses in the method's own check against measurements with the direct forces. The optical permittivity is from r²SCAN in VASP.", "check_against_measurements": {"summary": "Barriers for holes were compared with 18 photoemission values from three groups, mostly of simple oxides on GaN. A change of insulator within one group's values was 0.63 eV off, against 1.03 eV for predicting no change, but among the metal oxides alone it was hardly better than predicting no change. Barriers for electrons failed the same check (1.6 eV off, no better than no change), and oxynitrides, the interface's own dipole and the other properties are unchecked.", "properties": {"barrier for holes": {"bar": "missed, with an error in a change of 0.63 eV, where 0.5 was allowed and predicting no change gives 1.03", "least_change_taken_as_resolved": "0.65 eV"}}, "failed": {"barrier for electrons": "an error in a change of 1.63 eV, against a bar of 0.50 and 1.60 for predicting no change"}}, "known_limit": "Against 12 measured cases on GaN and SiC, ten of this method's conduction edges were within about 0.8 eV, as often high as low. MgO's was about 3 eV too low, and that of an oxide of Al and Ti 1.5 eV too high. So a change in the barrier for electrons between insulators was no better than predicting none.", "caveats": ["By our own rule, a cell is partly crystallised if its cations' strongest Bragg peak is over half a perfect crystal's. Glassy ones have 0.15 to 0.4 of it, and some lie between.", "The hybrid's gaps of these glasses can miss those of real films by about 2 eV either way. Silica's is 9.9 eV against a measured 8.9 (Afanas'ev and Stesmans, 2000), and MgO's barriers on GaN are 2.3 eV for holes and 0.1 for electrons, against a measured 1.2 and 2.8 (Supardan and colleagues, 2019)."], "quench_ps": 13.8, "partly_crystallised": false, "density_g_cm3": 4.536, "optical_permittivity_zz": 4.144, "gap_ev": {"r2scan": 4.137, "hse06": 5.202, "dielectric_dependent_pbe0": 5.869, "dielectric_dependent_pbe0_with_vibrations": 5.583}, "cations": {"La": {"anions_around": 7.0, "median_bond_angstrom": 2.526}, "Sc": {"anions_around": 5.393, "median_bond_angstrom": 2.083}}, "largest_force_left_ev_angstrom": 0.035, "structure_from_learned_potential": {"lattice_angstrom": [[11.217, 0.0, 0.0], [0.0, 11.217, 0.0], [0.0, 0.0, 11.217]], "sites_fractional": [["Sc", 0.5313, 0.4245, 0.2821], ["Sc", 0.3202, 0.3149, 0.7331], ["O", 0.2477, 0.9612, 0.4961], ["La", 0.8613, 0.191, 0.9853], ["La", 0.757, 0.5036, 0.4838], ["O", 0.0276, 0.5392, 0.7323], ["Sc", 0.6351, 0.6236, 0.7387], ["La", 0.394, 0.7721, 0.5402], ["O", 0.1205, 0.5482, 0.953], ["O", 0.0066, 0.2946, 0.5951], ["Sc", 0.4062, 0.4897, 0.5277], ["O", 0.8684, 0.5876, 0.047], ["Sc", 0.7896, 0.9797, 0.2739], ["La", 0.6157, 0.3321, 0.807], ["O", 0.1719, 0.8535, 0.0482], ["O", 0.0255, 0.1207, 0.1349], ["O", 0.9154, 0.9736, 0.9597], ["Sc", 0.6929, 0.5233, 0.036], ["O", 0.1441, 0.0293, 0.8399], ["O", 0.9046, 0.3179, 0.3099], ["Sc", 0.4185, 0.4829, 0.0053], ["Sc", 0.0648, 0.9437, 0.469], ["Sc", 0.7337, 0.2551, 0.2703], ["O", 0.0824, 0.5649, 0.2199], ["O", 0.9426, 0.0581, 0.3892], ["O", 0.6458, 0.3434, 0.402], ["O", 0.4288, 0.8914, 0.0357], ["O", 0.6927, 0.1049, 0.4077], ["Sc", 0.1857, 0.6711, 0.0712], ["O", 0.671, 0.1913, 0.6568], ["Sc", 0.2862, 0.9886, 0.9554], ["O", 0.9828, 0.7904, 0.7994], ["La", 0.8555, 0.1442, 0.5753], ["O", 0.4523, 0.6142, 0.6597], ["La", 0.3019, 0.8995, 0.2356], ["Sc", 0.9692, 0.9663, 0.786], ["Sc", 0.9261, 0.6789, 0.6734], ["Sc", 0.0736, 0.4536, 0.5831], ["O", 0.5314, 0.5269, 0.1378], ["Sc", 0.7618, 0.8485, 0.5483], ["O", 0.8058, 0.5859, 0.2912], ["O", 0.6469, 0.1311, 0.9113], ["Sc", 0.3388, 0.235, 0.2177], ["Sc", 0.0841, 0.1951, 0.7307], ["La", 0.5859, 0.0025, 0.7417], ["Sc", 0.9265, 0.5037, 0.8971], ["O", 0.9219, 0.1577, 0.7888], ["O", 0.7511, 0.6845, 0.6023], ["O", 0.7684, 0.8289, 0.3746], ["O", 0.4685, 0.0887, 0.5402], ["O", 0.458, 0.3339, 0.6138], ["O", 0.3202, 0.1098, 0.0828], ["O", 0.9621, 0.5651, 0.5052], ["O", 0.7607, 0.1208, 0.1586], ["O", 0.25, 0.4532, 0.6422], ["O", 0.7817, 0.3946, 0.9128], ["O", 0.4519, 0.8325, 0.3541], ["Sc", 0.0267, 0.1874, 0.2946], ["La", 0.5515, 0.0768, 0.0854], ["O", 0.2747, 0.6028, 0.4541], ["O", 0.6727, 0.4648, 0.6647], ["Sc", 0.9091, 0.4643, 0.1864], ["O", 0.3011, 0.6761, 0.2014], ["O", 0.8028, 0.9639, 0.6822], ["O", 0.2867, 0.4011, 0.121], ["O", 0.1638, 0.3104, 0.8387], ["Sc", 0.5441, 0.989, 0.3989], ["Sc", 0.2409, 0.9859, 0.693], ["O", 0.4109, 0.3551, 0.882], ["O", 0.52, 0.26, 0.1949], ["O", 0.1008, 0.8855, 0.2932], ["O", 0.5454, 0.5653, 0.4085], ["O", 0.0512, 0.0326, 0.6269], ["O", 0.9605, 0.8123, 0.5293], ["O", 0.3836, 0.0065, 0.8058], ["O", 0.9848, 0.366, 0.0439], ["O", 0.6192, 0.942, 0.2311], ["O", 0.7387, 0.391, 0.1547], ["La", 0.96, 0.7156, 0.3331], ["Sc", 0.0241, 0.9477, 0.1076], ["O", 0.3704, 0.3942, 0.3546], ["O", 0.1968, 0.2058, 0.3405], ["O", 0.2559, 0.8061, 0.695], ["O", 0.4017, 0.0807, 0.3164], ["Sc", 0.1522, 0.3783, 0.0007], ["O", 0.2508, 0.1722, 0.6438], ["Sc", 0.503, 0.7451, 0.9631], ["La", 0.8169, 0.7855, 0.9591], ["Sc", 0.5713, 0.2296, 0.5216], ["La", 0.2301, 0.624, 0.7741], ["O", 0.3419, 0.642, 0.9564], ["O", 0.5683, 0.5452, 0.9015], ["O", 0.649, 0.7161, 0.0631], ["O", 0.5853, 0.8847, 0.5544], ["La", 0.6149, 0.7214, 0.2691], ["O", 0.8115, 0.6251, 0.8186], ["O", 0.6051, 0.7971, 0.8287], ["Sc", 0.3042, 0.1275, 0.4702], ["Sc", 0.2525, 0.5339, 0.2926], ["O", 0.8847, 0.8581, 0.1683]]}, "structure_after_r2scan": {"lattice_angstrom": [[11.184, 0.158, 0.014], [0.158, 11.346, -0.038], [0.014, -0.038, 11.212]], "sites_fractional": [["Sc", 0.533, 0.427, 0.2825], ["Sc", 0.315, 0.3147, 0.7278], ["O", 0.248, 0.9607, 0.4907], ["La", 0.8608, 0.193, 0.9871], ["La", 0.7554, 0.5014, 0.4842], ["O", 0.0318, 0.5372, 0.7373], ["Sc", 0.6382, 0.6231, 0.7417], ["La", 0.3973, 0.7686, 0.535], ["O", 0.1338, 0.5523, 0.9571], ["O", 0.0004, 0.2922, 0.5987], ["Sc", 0.4062, 0.489, 0.5248], ["O", 0.8718, 0.5812, 0.0497], ["Sc", 0.7895, 0.977, 0.2745], ["La", 0.6116, 0.3358, 0.8067], ["O", 0.1763, 0.8705, 0.0436], ["O", 0.0237, 0.1161, 0.1368], ["O", 0.9123, 0.9717, 0.9599], ["Sc", 0.6968, 0.5214, 0.0385], ["O", 0.1429, 0.0312, 0.8377], ["O", 0.9003, 0.3102, 0.3114], ["Sc", 0.4199, 0.495, 0.0053], ["Sc", 0.0634, 0.9368, 0.4703], ["Sc", 0.7305, 0.2524, 0.2693], ["O", 0.07, 0.533, 0.2577], ["O", 0.9437, 0.0549, 0.3906], ["O", 0.646, 0.3422, 0.4047], ["O", 0.4279, 0.9, 0.038], ["O", 0.6904, 0.1027, 0.406], ["Sc", 0.2016, 0.6916, 0.0471], ["O", 0.6675, 0.1923, 0.6566], ["Sc", 0.2858, 0.0019, 0.9554], ["O", 0.9787, 0.7894, 0.7999], ["La", 0.8548, 0.1441, 0.5754], ["O", 0.4478, 0.6125, 0.6609], ["La", 0.2976, 0.9042, 0.2384], ["Sc", 0.9664, 0.9649, 0.7861], ["Sc", 0.9251, 0.6735, 0.6764], ["Sc", 0.0682, 0.4475, 0.5872], ["O", 0.532, 0.5307, 0.1402], ["Sc", 0.763, 0.8456, 0.5505], ["O", 0.8039, 0.584, 0.2924], ["O", 0.6395, 0.1374, 0.911], ["Sc", 0.3413, 0.2415, 0.2202], ["Sc", 0.0818, 0.1912, 0.733], ["La", 0.5869, 0.0066, 0.7401], ["Sc", 0.9299, 0.4966, 0.8997], ["O", 0.9192, 0.1546, 0.7911], ["O", 0.7484, 0.6838, 0.6053], ["O", 0.7695, 0.8288, 0.3765], ["O", 0.4667, 0.0908, 0.5377], ["O", 0.4584, 0.3344, 0.6162], ["O", 0.3223, 0.1283, 0.0762], ["O", 0.9574, 0.5625, 0.5136], ["O", 0.7615, 0.1167, 0.1585], ["O", 0.2473, 0.4505, 0.6322], ["O", 0.7838, 0.393, 0.9136], ["O", 0.4524, 0.8327, 0.3489], ["Sc", 0.0262, 0.1826, 0.2967], ["La", 0.5509, 0.0789, 0.0886], ["O", 0.2825, 0.6064, 0.4501], ["O", 0.6738, 0.4662, 0.668], ["Sc", 0.9135, 0.4569, 0.1923], ["O", 0.28, 0.6781, 0.1966], ["O", 0.8022, 0.9656, 0.6793], ["O", 0.293, 0.4082, 0.1243], ["O", 0.1592, 0.3112, 0.834], ["Sc", 0.5438, 0.9876, 0.3986], ["Sc", 0.2406, 0.9826, 0.6911], ["O", 0.396, 0.3757, 0.8769], ["O", 0.5246, 0.2606, 0.1997], ["O", 0.0986, 0.8803, 0.2947], ["O", 0.5473, 0.5655, 0.4093], ["O", 0.0504, 0.0293, 0.627], ["O", 0.9608, 0.8071, 0.5307], ["O", 0.3825, 0.0035, 0.8029], ["O", 0.9949, 0.366, 0.0426], ["O", 0.6218, 0.9407, 0.2305], ["O", 0.7382, 0.3885, 0.1562], ["La", 0.9614, 0.7082, 0.3357], ["Sc", 0.0196, 0.9467, 0.1071], ["O", 0.3726, 0.3944, 0.3561], ["O", 0.1968, 0.2061, 0.3389], ["O", 0.2521, 0.8042, 0.6881], ["O", 0.4031, 0.081, 0.3126], ["Sc", 0.1639, 0.381, 0.9978], ["O", 0.248, 0.1702, 0.6419], ["Sc", 0.5071, 0.757, 0.9618], ["La", 0.8202, 0.7809, 0.9608], ["Sc", 0.569, 0.2282, 0.5191], ["La", 0.2382, 0.6209, 0.7632], ["O", 0.351, 0.657, 0.9485], ["O", 0.5718, 0.5439, 0.9034], ["O", 0.649, 0.716, 0.0626], ["O", 0.5842, 0.8856, 0.5533], ["La", 0.6207, 0.7207, 0.2686], ["O", 0.8134, 0.6203, 0.821], ["O", 0.6122, 0.8017, 0.8301], ["Sc", 0.3011, 0.1255, 0.4688], ["Sc", 0.2475, 0.5316, 0.2891], ["O", 0.8857, 0.8512, 0.1674]]}, "run_times": ["r²SCAN and HSE06 on the channel's crystal in our DFT code (4 atoms): 11 s on 16 vCPUs (Intel Xeon).", "melt and quench of the insulator on the channel with PET-MAD, 10 runs (277 atoms): 1,142 to 1,616 s each on 16 vCPUs (AMD EPYC).", "r²SCAN relaxation of the stack in our DFT code, 10 runs (367 atoms): 373 to 1,009 s each on 16 vCPUs (AMD EPYC, Intel Xeon).", "melt, quench and vibrations of the glass with PET-MAD, on its energy's gradient, 6 runs (100 atoms): 1,749 to 1,962 s each on 4 vCPUs (Intel Xeon).", "r²SCAN relaxation of the glass in our DFT code, 6 runs (100 atoms): 109 to 480 s each on 16 vCPUs (AMD EPYC).", "levels of the glass in our DFT code, once with HSE06 and twice with dielectric-dependent PBE0, 6 runs (100 atoms): 213 to 398 s each on 16 vCPUs (AMD EPYC, Intel Xeon)."]}